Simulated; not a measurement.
{"formula": "C2H9CoNO7P2", "space_group": "P-1", "property": "effective masses", "method": {"name": "r²SCAN+U+rVV10 without spin–orbit coupling or phonons, as the bare bands' conductivity masses, averaged over each edge's carriers at 300 K", "program": "The DFT code and BoltzTraP2 26.3.1"}, "notes": ["A carrier's mass is the harmonic mean over directions.", "The distance to the next band is the least at one k-point, among the states within 0.1 eV of the edge.", "The moments are held in their order, which a real crystal may have lost at 300 K. Another order, even of nearly the same energy, can halve or double a heavy mass.", "Values are capped at 50 mₑ. A heavier mass is only rough, and the interpolation's noise can make it far too light.", "These masses can depend strongly on the U, and with the same U two codes differed by a quarter in one of our tests. Real carriers in such a crystal may hop as small polarons, which are left out.", "The remaining notes are on the crystal's structure and ground state.", "In our tests on oxides, the gap in r²SCAN with a U missed measured ones by 0.5 eV on average, and was about as often too wide as too narrow.", "r²SCAN+U+rVV10 can choose the wrong magnetic order, or give one to a crystal that really has none."], "caution": "Some of these results are doubtful; see the notes after them.", "structure": {"cell": {"a": 5.467, "b": 7.659, "c": 9.795, "alpha": 71.08, "beta": 82.51, "gamma": 87.78}, "sites": [["N", "2i", 0.2001, 0.1425, 0.3659], ["H", "2i", 0.0425, 0.1782, 0.3156], ["H", "2i", 0.1332, 0.7946, 0.0634], ["H", "2i", 0.1577, 0.1208, 0.476], ["H", "2i", 0.1979, 0.3886, 0.0365], ["H", "2i", 0.2404, 0.8438, 0.8415], ["H", "2i", 0.2599, 0.1509, 0.0605], ["H", "2i", 0.2846, 0.0297, 0.3446], ["H", "2i", 0.3139, 0.2579, 0.3307], ["H", "2i", 0.4883, 0.3205, 0.968], ["Co", "2i", 0.1688, 0.6361, 0.3637], ["C", "2i", 0.1943, 0.3181, 0.8428], ["C", "2i", 0.2909, 0.2917, 0.9864], ["P", "2i", 0.2843, 0.5464, 0.71], ["P", "2i", 0.2887, 0.1424, 0.7552], ["O", "2i", 0.0744, 0.6825, 0.1415], ["O", "2i", 0.1051, 0.1583, 0.648], ["O", "2i", 0.1303, 0.5579, 0.5864], ["O", "2i", 0.2093, 0.6963, 0.7767], ["O", "2i", 0.2438, 0.9512, 0.8824], ["O", "2i", 0.4389, 0.4592, 0.331], ["O", "2i", 0.4419, 0.8405, 0.307]], "relaxed_in": "r²SCAN+U+rVV10 (U = 2.3 eV on Co)", "starting_structure": "a measured one from the Crystallography Open Database"}, "values": {"electron_mass_mₑ": "over 50", "electron_masses_by_direction_mₑ": {"at 13° from [01−1]": "over 50", "at 28° from [10−1]": "over 50", "at 19° from [111]": "over 50"}, "electron_density_of_states_mass_mₑ": 25, "effective_density_of_conduction_states_at_300_K_per_cm3": 3.2e+21, "distance_to_the_next_conduction_band_of_its_spin_eV": 0.02, "hole_mass_mₑ": "over 50", "hole_masses_by_direction_mₑ": {"at 27° from [110]": "over 50", "at 14° from [1−11]": "over 50", "at 17° from [1−1−1]": "over 50"}, "hole_density_of_states_mass_mₑ": 18, "effective_density_of_valence_states_at_300_K_per_cm3": 1.9e+21, "distance_to_the_next_valence_band_of_its_spin_eV": 0.12}, "ground_state": {"method": "r²SCAN+U+rVV10", "program": "dft", "energy_above_hull_meV_per_atom": 89, "magnetic_order": "antiferromagnetic"}, "notes_on_the_results": {"notes": ["Electrons: 2600 mₑ at 13° from [01−1], 4900 at 28° from [10−1] and 8300 at 19° from [111], with a harmonic mean of 4200. Their density-of-states mass, with all bands and valleys, is 25.4 mₑ. At the edge's own wavevector, the next band of its spin lies 0.03 eV higher. Among the states within 0.1 eV of the edge, that vertical distance falls to about 0.02 eV.", "Holes: 320 mₑ at 27° from [110], 440 at 14° from [1−11] and 650 at 17° from [1−1−1], with a harmonic mean of 430. Their density-of-states mass, with all bands and valleys, is 18.0 mₑ. At the edge's own wavevector, the next band of its spin lies 0.13 eV lower. Among the states within 0.1 eV of the edge, that vertical distance falls to about 0.12 eV.", "The magnetic cell is twice as large as the crystal's primitive cell. That folds the bands, so the next band can be the same one, brought from another wavevector."], "on_the_method": {"known_error": "We have no test on magnets or on bands as narrow as its electrons' and holes', whose masses depend strongly on the functional and the U, and whose real carriers often hop as small polarons."}}, "run_times": {"this_property": ["r²SCAN+U+rVV10 single point with band energies, 7 runs (88 atoms, 4×4×4 k-mesh, spin-polarised): from 52 s (bands at 1 k-point) to 4.6 min (bands at 160 k-points) on 16 vCPUs (AMD EPYC), summing to 20 min.", "BoltzTraP2, band interpolation and Boltzmann transport (88 atoms, 12 bands, 42 irreducible k-points): 3 s on 4 vCPUs (AMD EPYC).", "Together these used 5.4 vCPU-hours."]}}